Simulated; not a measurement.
{"property": "adsorption energy", "adsorbate": "SiH3(NSi2H6)", "adsorbate_name": "trisilylamine", "adsorbate_formula": "H9NSi3", "surface": "TiN(111), with a full layer of O in the places of the next N, and H on one O in three", "series": ["Adsorption of the monoaminosilanes on TiN(111), with a full layer of O in the places of the next N, and H on one O in three, changing the amino group", "Adsorption of SiH3(NSi2H6) on the metals, nitrides and oxides that meet in selective deposition, changing the surface", "Adsorption of SiH3(NSi2H6) on TiN(111), changing how the surface is ended"], "definition": "The energy of the slab with one adsorbate, less those of the relaxed clean slab and the free adsorbate, so that a negative one means binding. It has no zero-point, thermal or spin–orbit term.", "method": "Plane-wave PAW DFT, with a dipole correction and Gaussian smearing of 0.2 eV, extrapolated to none. r²SCAN+rVV10 relaxed the slabs at a cutoff of 570 eV with a shifted 2×2 mesh, and their energies are single points with a shifted 3×3 mesh. rev-vdW-DF2 and vdW-DF2 each relaxed the lowest structure and its references again, with no search of its own (so a looser form may be lower in it) and with the slab scaled to its own lattice, at 510 eV (570 for vdW-DF2). The free adsorbate is in a box, at Γ with 0.01 eV of smearing, relaxed from a conformer that the learned potential OrbMol chose. The DFT code's cutoffs are the middle of a smooth edge, and its single points have its search for lower electronic states. The slab's runs have no spin.", "slab": "The slab was cut from the bulk crystal, with 7 atomic layers, of which 4 are Ti. The lowest 3 are held at the bulk's places. A held layer of O covers its back. Its cell has 48 Ti, 36 N, 24 O and 4 H, and one adsorbate on one side, which is 1.08 per nm².", "search": "The learned potential PET-MAD with D3 and another learned potential proposed poses from 240 starts and 48 further moves. DFT took a few steps in 10 trials, and went on to relax 4. The search was for the whole molecule, and didn't look for its reactions, whose products may lie much lower. Starts were put in contact, so a barrier may lie between the gas and a structure here.", "known_errors": "This sort of face wasn't checked against measurements. On others r²SCAN+rVV10 mostly bound small adsorbates too strongly, with mean errors of 23% for atoms, radicals and CO on bare metals, 31% for other molecules there and 41% on bare conducting compounds. Against the RPA on its own structures, on Cu, Ru, Mo and TiN, r²SCAN+rVV10 bound molecules more strongly by 0.42 eV on average (44%, in 38 cases), and atoms and radicals by 0.45 eV (12%, in 17). rev-vdW-DF2 did so by 21% and 13%. In 70 random cases, two searches that were at least as thorough as this one differed by over 0.05 eV in five (by up to 1.2 eV, or about 50%), and in a sixth only one of them found a minimum with the molecule whole. So a lower structure is missed in a few per cent or more. In 25 cases, 1.3 to 2 times the area moved the energy by 0.02 eV on average (1%), and 0.19 at most. On ten metallic faces two more held layers moved CO's and O's energies by 0.06 eV on average (2%), and by 0.13 at most.", "notes": ["The full, ordered layer is an idealised ending."], "adsorption_energy_eV": {"r²SCAN+rVV10": -0.68, "rev-vdW-DF2": -0.67, "vdW-DF2": -0.62}, "agreement": "The 3 functionals agree on the sign. They span 0.06 eV, or 9% of r²SCAN+rVV10's value.", "log10_of_the_desorption_rate_per_s": {"about": "Only an estimate, which takes the binding energy for the barrier. Its prefactor of 1e16 per second is assumed, and could be off by two or three powers of ten. Each 0.1 eV of error in the energy is about another, and r²SCAN+rVV10 mostly binds too strongly, so the true rate is probably higher, and may lie outside the range. A reaction may come first.", "150 °C": {"r²SCAN+rVV10": 8, "range_over_the_functionals": [8, 9]}, "300 °C": {"r²SCAN+rVV10": 10, "range_over_the_functionals": [10, 11]}}, "in_r²SCAN+rVV10": {"geometry": {"about": "A bond here is a distance within 0.4 Å of the sum of two covalent radii, or 0.3 Å with H.", "binding": "No atom of it is within bonding distance of the surface. It accepts 1 hydrogen bond.", "hydrogen_bonds_ang": [{"surface O–H···N": 1.8}], "height_of_its_lowest_N_over_the_outermost_O_ang": 2.84, "its_most_changed_bonds_free_and_adsorbed_ang": {"Si–N": [[1.733, 1.76], [1.733, 1.76], [1.733, 1.76]]}, "largest_move_in_the_slab_but_for_H_ang": {"O": 0.02}, "shortest_distance_to_its_periodic_images_ang": 5.14}, "parts_of_the_energy_eV": {"straining_the_slab": 0.02, "straining_the_adsorbate": 0.11, "between_its_periodic_images_without_the_slab": -0.01, "joining_the_two_in_those_shapes": -0.8}, "rVV10's_term_within_the_whole_eV": -0.43, "bader_charges_e": {"net_on_the_adsorbate's_atoms": 0.06, "at_its_closest_bonds_before_and_after": {"surface H (which had bonds to 1 O)": [0.61, 0.62], "adsorbate N (which had bonds to 3 Si)": [-2.41, -2.37]}}, "dipole_of_the_free_adsorbate_debye": 0.01, "work_function_clean_and_covered_eV": [3.53, 3.52], "other_relaxed_structures": [{"binding": "No atom of it is within bonding distance of the surface, and it has no ordinary hydrogen bond.", "energy_from_the_same_zero_eV": -0.6}], "structure": {"about": "In Å, from the slab's nearest atom, with z along the outward normal.", "cell_ang": [[10.347, 0.0, 0.0], [-5.174, 8.961, 0.0], [0.0, 0.0, 31.0]], "adsorbate": ["Si -0.16 -1.73 2.12", "H 1.11 -2.38 1.71", "H -1.32 -2.26 1.39", "H -0.36 -1.96 3.58", "Si -1.42 0.99 2.12", "N 0.00 0.00 1.80", "Si 1.57 0.73 2.13", "H -2.62 0.22 1.70", "H -1.52 1.28 3.58", "H -1.29 2.27 1.39", "H 2.61 -0.02 1.39", "H 1.50 2.15 1.71", "H 1.86 0.66 3.58"], "nearest_atoms_of_the_slab": ["H 0.00 0.00 0.00", "O 0.00 0.00 -0.99", "O 2.59 -1.49 -1.08", "O -2.58 -1.49 -1.08", "O 0.00 2.99 -1.08", "O -2.58 1.50 -1.08", "O 0.00 -2.98 -1.08", "O 2.59 1.50 -1.08", "H -2.59 -4.47 0.00", "H -2.58 4.48 0.00", "H 5.17 -0.01 0.00", "O -2.58 -4.47 -0.96", "O -2.58 4.49 -0.96", "O 5.18 0.00 -0.96", "Ti -1.68 -2.91 -2.09", "Ti -1.68 2.92 -2.10", "Ti 3.37 0.01 -2.10", "Ti 0.90 1.57 -2.09"]}}, "as_the_other_functionals_relaxed_it": {"rev-vdW-DF2": {"lattice_longer_by_percent": 0.1, "distance_from_its_Si_to_H_ang": 2.75}, "vdW-DF2": {"lattice_longer_by_percent": 2.5, "distance_from_its_Si_to_H_ang": 2.86}}, "orbital_levels_from_the_vacuum_eV": {"about": "An empty level within 1.2 eV of the vacuum is left out.", "r²SCAN+rVV10": {"free_adsorbate": {"highest_filled": -6.68}}}, "runs_below": "They are those on the slab with its adsorbate, and any that ran out of memory. The references' had like inputs, and are left out with their warnings. The first steps were stopped after six on purpose, which the DFT code can call a failure.", "run_times": ["relaxations with a learned potential, and not DFT (125 atoms): 38 s on one shared H100.", "search for poses with the learned potential PET-MAD-S 1.6.0 and D3 (125 atoms): 1,594 s on 16 vCPUs (AMD EPYC).", "r²SCAN+rVV10 first steps from several poses in the DFT code, 3 runs (125 atoms): 360 to 2,259 s each on 8 vCPUs (AMD EPYC, Intel Xeon).", "r²SCAN+rVV10 relaxation, 2 runs (125 atoms): 164 to 257 s each on 8 vCPUs (Intel Xeon).", "run in the DFT code that needed more memory, 2 runs: 444 to 520 s each on 8 vCPUs (AMD EPYC).", "r²SCAN+rVV10 single point (125 atoms): 431 s on 16 vCPUs (Intel Xeon).", "r²SCAN+rVV10 single point, 3 runs (125 atoms): 423 to 797 s each on 8 vCPUs (AMD EPYC, Intel Xeon).", "rev-vdW-DF2 relaxation (125 atoms): 389 s on 8 vCPUs (AMD EPYC).", "rev-vdW-DF2 single point (125 atoms): 120 s on 8 vCPUs (AMD EPYC).", "vdW-DF2 relaxation (125 atoms): 501 s on 8 vCPUs (AMD EPYC).", "vdW-DF2 single point (125 atoms): 65 s on 16 vCPUs (AMD EPYC)."]}